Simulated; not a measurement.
{"formula": "AgPd2AuF8", "space_group": "P-1", "property": "band gap", "method": {"name": "HSE06, without phonons or spin–orbit coupling", "program": "dft", "known_error": "We have no test on such magnets, and in our tests on 44 magnetic insulators of 3d metals HSE06 missed the measured gap by 0.7 eV on average."}, "notes": ["Whether the gap is direct is judged in the zone of the magnetic cell, which is twice as large as the crystal's primitive cell and folds its bands.", "HSE06 with spin–orbit coupling isn't set up here for magnets.", "Spin–orbit coupling, which is left out, may change this gap.", "The remaining notes are on the crystal's structure and ground state.", "r²SCAN+rVV10 can choose the wrong magnetic order, or give one to a crystal that really has none."], "values": {"band_gap_eV": 1.08, "gap_type": "indirect", "least_direct_gap_eV": 1.17, "band_gap_with_spin_orbit_eV": null, "sizes_of_the_largest_moments_within_atomic_spheres_μB": {"Au": 0.6, "Ag": 0.56}}, "structure": {"cell": {"a": 4.093, "b": 4.944, "c": 8.215, "alpha": 87.7, "beta": 86.74, "gamma": 87.42}, "sites": [["Ag", "1a", 0, 0, 0], ["Pd", "2i", 0.4899, 0.5046, 0.2475], ["Au", "1b", 0, 0, 0.5], ["F", "2i", 0.1062, 0.7548, 0.2968], ["F", "2i", 0.1252, 0.7338, 0.8032], ["F", "2i", 0.3895, 0.2615, 0.4411], ["F", "2i", 0.4124, 0.2512, 0.9407]], "relaxed_in": "r²SCAN+rVV10", "starting_structure": "a calculated one from the Alexandria database"}, "ground_state": {"method": "r²SCAN+rVV10", "program": "dft", "energy_above_hull_meV_per_atom": 106, "band_gap_eV": 0.11, "band_gap_with_spin_orbit_eV": 0.0, "magnetic_order": "antiferromagnetic"}, "run_times": {"this_property": ["HSE06 single point with band energies, 2 runs (24 atoms, 20 k-points, spin-polarised): 56 s (bands at 7 k-points) and 60 s (bands at 8 k-points) on 16 vCPUs (AMD EPYC)."]}}